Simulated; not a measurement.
{"formula": "Li2NpSnCl8", "space_group": "P-1", "property": "orbital make-up of the electronic states", "method": {"name": "r²SCAN+U (U = 1 eV on Np), with Löwdin's projections of the states", "program": "dft", "known_error": "We haven't tested it with a U on an f shell, and without a U another choice of orbitals often changes a share by 10 to 60% of itself, and typically moves a centre by 0.1 eV, or by 0.3 for an early metal's d and 0.7 for a metal's p."}, "notes": ["The DFT code projects the states on free atoms' orbitals, made orthogonal by Löwdin's method, and our own script averages over energy, so counts and shares are approximate.", "A shell's centre is the mean energy of the middle 80% of its filled states, over all its element's atoms, and its marks are the means around their 10% and 90% points. Its count includes its share of the bonds, so a formally empty shell has one too.", "Energies are from the valence-band top, and states are counted down to −12 eV, or −17 for Np 6d, Sn 5s, Sn 5p and Cl 3p. A shell may have gaps between its marks, so its centre is a mean and needn't be a level. Weight in a distant band can pull a mark far out, and the centre too.", "The U lowers the filled states of the shell that it acts on and raises the empty ones, so these figures depend on its size.", "In reality the 5f states of Np are much changed by spin–orbit coupling and by correlation, which are left out, so their figures are only a rough guide.", "The shares of the highest filled and the lowest empty state are means over any states that are degenerate with them. Those within 0.3 eV can differ, since a flatter band nearby can outweigh that state.", "The rest of the states lies in shells that aren't named, such as most elements' outer s, or in no orbital, as between the atoms. Most metals' empty p shells aren't projected on, so their neighbours' counts and shares take in part of that weight.", "The d shell of Np is wide enough to take in part of the neighbours' states, so its weight in the filled states can be too high.", "These states are calculated without spin–orbit coupling, which would split Sn 5p.", "The remaining notes are on the crystal's structure and ground state.", "The ground state's moments on neptunium are the spins alone, without the orbital moments that spin–orbit coupling brings. The real moments on neptunium, and their order, may be quite different, or they may vanish.", "r²SCAN+U can choose the wrong magnetic order, or give one to a crystal that really has none."], "caution": "The crystal's structure or ground state is in some doubt; see the notes after the results.", "structure": {"cell": {"a": 6.459, "b": 6.634, "c": 8.456, "alpha": 72.45, "beta": 89.97, "gamma": 78.84}, "sites": [["Li", "2i", 0.4559, 0.3595, 0.6751], ["Np", "1a", 0, 0, 0], ["Sn", "1b", 0, 0, 0.5], ["Cl", "2i", 0.1144, 0.2259, 0.1771], ["Cl", "2i", 0.1135, 0.2437, 0.7117], ["Cl", "2i", 0.3712, 0.7517, 0.0557], ["Cl", "2i", 0.3981, 0.7353, 0.5527]], "relaxed_in": "r²SCAN+U (U = 1 eV on Np)", "starting_structure": "a calculated one from the Alexandria database"}, "values": {"filled_shells": {"Np 6d": {"electrons_per_atom": 2.1, "centre_eV": null, "lower_mark_eV": null, "upper_mark_eV": -2.4}, "Np 5f": {"electrons_per_atom": 3.8, "centre_eV": -1.78, "lower_mark_eV": -2.8, "upper_mark_eV": -1.1}, "Sn 5s": {"electrons_per_atom": 2.0, "centre_eV": -4.46, "lower_mark_eV": -6.8, "upper_mark_eV": -0.2}, "Sn 5p": {"electrons_per_atom": 1.2, "centre_eV": null, "lower_mark_eV": null, "upper_mark_eV": -2.5}, "Cl 3p": {"electrons_per_atom": 5.4, "centre_eV": -2.51, "lower_mark_eV": -3.8, "upper_mark_eV": -1.5}}, "shares_within_0.3_eV_of_the_valence_band_top_percent": {"Cl 3p": 62, "Sn 5s": 29, "Np 5f": 5, "Np 6d": 1, "the rest": 2}, "shares_within_0.3_eV_of_the_conduction_band_bottom_percent": {"Np 5f": 84, "Cl 3p": 14, "the rest": 2}, "shares_of_the_highest_filled_state_percent": {"Cl 3p": 63, "Sn 5s": 28, "Np 5f": 7, "the rest": 1}, "shares_of_the_lowest_empty_state_percent": {"Np 5f": 88, "Cl 3p": 11, "the rest": 1}, "other_spins_edge_below_the_valence_band_top_eV": 0.12, "other_spins_edge_above_the_conduction_band_bottom_eV": 0.71, "top_and_bottom_have_opposite_spins": false}, "ground_state": {"method": "r²SCAN+U", "program": "dft", "energy_above_hull_meV_per_atom": 85, "magnetic_order": "ferromagnetic", "kind_of_order_is_decided_in_this_method": false}, "notes_on_the_results": {"notes": ["Part of Np 6d lies far down, among the s bands, which pull its lower mark down to −15.0 eV, and can pull its centre too, which comes out at −5.50 eV, so neither is given as a value.", "Part of Sn 5p lies far down, among the s bands, which pull its lower mark down to −14.5 eV, and can pull its centre too, which comes out at −4.78 eV, so neither is given as a value.", "The remaining notes are on the crystal's structure and ground state.", "The magnetic order is undecided, since the lowest states are too close to rank with confidence.", "The gap depends on the order: in r²SCAN+U and on the same k-points, another state, with opposed spins and no net moment, has a gap that is 0.06 eV wider.", "The electrons with a U may settle in several states, and this is the lowest that a search found in this cell."]}, "run_times": {"this_property": ["r²SCAN+U single point with density of states (12 atoms, 48 k-points, 567-point k-mesh for the density of states, spin-polarised): 2.8 min on 16 vCPUs (Intel Xeon)."]}}